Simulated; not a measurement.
{"fragment": "cyclo[CH(SiI3)CHCHCHCH]", "formula": "SiC5H5I3", "face": "TaSi₂(10-12)", "about": "Part of a network of reactions for the thermal atomic layer deposition of TaSi2 on itself. The slab was cut from the crystal at rev-vdW-DF2's lattice (a = 4.800, c = 6.586 Å), and is 7.6 Å thick, with its lowest 52% of atoms held and Si outermost. In rev-vdW-DF2 it had the lowest surface energy of 24 endings of 6 low-index faces that aren't polar, each in its smallest cell, at chemical potentials midway between those of the film's equilibria with its two neighbouring solids. In rev-vdW-DF2's tests of this slab with Cl, CO and an adatom, a finer k-mesh than the energies' moved an energy of adsorption by up to 0.009 eV (0.6%), a wider cell (where the site was the same) by 0.01 eV (0.7%), and more held layers by 0.06 eV (3.8%), where the percentages are of those energies' mean size.", "method": "Plane-wave PAW DFT. rev-vdW-DF2 made the structures and vibrations, from starts that learned potentials proposed, and r²SCAN+rVV10, optB88-vdW and RPBE are single points on those structures. optB88-vdW is close kin to rev-vdW-DF2, so their agreement shows little, and RPBE has no dispersion, so it binds large fragments too weakly. A star marks what is adsorbed. Each fragment is alone in its cell on a clean face, where a film that grows is crowded and rough. Energies are electronic, with no zero-point energy unless they say so. The slab is Ta27Si60, with its lowest 45 atoms held, in a cell of 1.53 nm² by 27.5 Å, with a dipole correction. Its k-mesh is 2×2 shifted for structures and 3×3 shifted for energies, which are extrapolated from a Gaussian smearing of 0.2 eV. Each energy had a search for lower electronic states. rev-vdW-DF2's also tested for a magnet, and the other methods have spin only where it found one. Free molecules and solids were relaxed in rev-vdW-DF2 too, in cells and meshes of their own, and each method has one cutoff for them and the slab. Atoms count as bonded within 1.22 times the sum of their covalent radii plus 0.1 Å, and hollows of different stacking aren't told apart. Wavenumbers are with the slab held still, so by the reduced mass the stretch of a bond to one of its atoms is too low, by up to about half where that atom is much the lighter.", "search": "The learned potential PET-MAD relaxed 112 starts, which were made by bringing the free molecule down onto the face, so a form that lies behind a barrier isn't among them. It then tried 96 changes to the lowest. Another learned potential relaxed 144 more starts. DFT relaxed 5 of the proposed structures.", "known_errors": ["Against 9 binding energies of H, O and small molecules on Ru, Rh and Ir, derived from measurements, the mean absolute error was 0.33 eV (29% of the mean size) in rev-vdW-DF2, 0.49 (43%) in r²SCAN+rVV10, 0.33 (29%) in optB88-vdW and 0.29 (25%) in RPBE. In rev-vdW-DF2, all of them were too strong. RPBE's error is mostly that of NH₃ and two alkanes, which it binds too weakly or not at all. In rev-vdW-DF2, 7 differences between them of over 0.2 eV (0.61 on average) were 25% off, and 100% had the right sign. So rev-vdW-DF2 missed our pass mark (0.2 eV and 25%, with differences under 50% off and 85% right in sign). Trends between faces are barely tested. No measured case had a halogen, a precursor or a large ligand, or was on Mo or a compound.", "A random 75 early fragments were searched again, about three times as hard and from another seed. In rev-vdW-DF2 that found a state over 0.1 eV lower (3% of a mean formation energy) in 6 of them, by at most 0.8 eV. The larger ones among them had had about 50 to 65 starts on PET-MAD, where later ones have 112."], "adsorption_energy_eV": {"reaction": "cyclo[CH(SiI3)CHCHCHCH](g) → cyclo[CH(SiI3)CHCHCHCH]*", "rev-vdW-DF2": -1.48, "r²SCAN+rVV10": -1.66, "optB88-vdW": -1.48, "RPBE": 0.14, "range": "1.80 eV, 151% of their mean size (0.18 eV without RPBE)", "signs": "differ, but only by RPBE's"}, "formation_energy_eV": {"reaction": "3 HI(g) + SiH4(g) + 5 CH4(g) → cyclo[CH(SiI3)CHCHCHCH]* + 11 H2(g)", "rev-vdW-DF2": 2.33, "r²SCAN+rVV10": 2.83, "optB88-vdW": 2.23, "RPBE": 5.01, "range": "2.78 eV, 90% of their mean size (0.60 eV without RPBE)", "signs": "agree"}, "desorption": {"about": "Whole, by detailed balance with an ideal gas, assuming that every collision sticks with no barrier, on 15 sites a nm². It may react sooner. The adsorbate's atoms vibrate harmonically on a rigid slab, with imaginary modes and those under 50 cm⁻¹ raised to that, which understates the entropy of what is loosely bound.", "°C": [200, 300, 400], "rev-vdW-DF2_zero_point_change_on_adsorbing_eV": 0.01, "free_energy_of_adsorption_at_10_Pa_eV": {"rev-vdW-DF2": [0.13, 0.46, 0.79], "r²SCAN+rVV10": [-0.06, 0.28, 0.6], "optB88-vdW": [0.12, 0.45, 0.78]}, "log10_rate_constant_per_s": {"rev-vdW-DF2": [4.9, 7.6, 9.4], "r²SCAN+rVV10": [3.0, 5.9, 8.0], "optB88-vdW": [4.9, 7.5, 9.3], "range": [1.9, 1.7, 1.4]}, "unbound_at_this_structure_or_too_weakly_bound_for_a_rate_in": ["RPBE"]}, "in_rev-vdW-DF2": {"bonded": "C to 1 Si (×2); C to 1 Ta (×2)", "bonds_to_the_slab_Å": {"C7–Si(s)": [1.96], "C9–Ta(s)": [2.55], "C11–Ta(s)": [2.58], "C13–Si(s)": [1.93]}, "own_bonds_Å": {"I1–Si2": 2.47, "Si2–I3": 2.46, "Si2–I4": 2.46, "Si2–C5": 1.88, "C5–C7": 1.56, "C7–C9": 1.5, "C9–C11": 1.38, "C5–C13": 1.56, "C11–C13": 1.51}, "bader_charge_e": -1.34, "bader_charges_e": {"I1": -0.46, "Si2": 1.98, "I3": -0.46, "I4": -0.46, "C5": -0.67, "C7": -0.56, "C9": -0.16, "C11": -0.17, "C13": -0.59}, "work_function_eV": {"clean": 4.94, "with_it": 4.7}, "d_band_centre_of_the_bonded_atoms_when_clean_eV": 0.62, "largest_move_of_a_slab_atom_Å": 0.31, "wavenumbers_cm-1": "10 14 15 41 42 46 77 82 124 150 187 226 260 316 377 391 409 534 616 688 709 738 745 837 886 899 932 985 1007 1046 1069 1152 1174 1191 1221 1287 1451 2845 2925 2940 3085 3112", "poses_and_their_eV_above_it_on_the_structures_mesh": [["C to 1 Si (×2); C to 1 Ta (×2)", 0.0], ["C to 1 Si (×2); C to 1 Ta", 0.08], ["C to 1 Si (×2)", 0.28], ["I to 1 Si and 1 Ta; C to 1 Si; C to 1 Ta", 0.56]], "structure_Å": "I1 0.00 0.00 3.56; Si2 -1.49 1.96 3.70; I3 -3.82 1.23 4.00; I4 -0.82 3.47 5.52; C5 -1.35 2.82 2.04; H6 -1.57 1.97 1.36; C7 -2.36 3.99 1.82; H8 -3.12 4.08 2.61; C9 -1.49 5.20 1.70; H10 -1.88 6.21 1.84; C11 -0.14 4.89 1.68; H12 0.67 5.60 1.83; C13 0.08 3.39 1.78; H14 0.84 3.10 2.52; Si(s) -3.23 3.84 0.07; Ta(s) -0.86 5.21 -0.77; Si(s) 0.59 3.05 -0.05"}, "run_times": ["a search for a fragment's poses with the learned potential PET-MAD (101 atoms): 834 s on 16 vCPUs (AMD EPYC).", "relaxations with a learned potential, and not DFT (101 atoms): 34 s on one shared H100.", "rev-vdW-DF2 relaxation of a slab, 6 runs (87 to 101 atoms): 36 to 831 s each on 16 vCPUs (AMD EPYC, Intel Xeon).", "rev-vdW-DF2 single point on a slab, with a search for lower electronic states, 4 runs (87 to 101 atoms): 43 to 578 s each on 16 vCPUs (AMD EPYC).", "r²SCAN+rVV10 single point on a slab, with a search for lower electronic states, 2 runs (87 to 101 atoms): 309 to 1,311 s each on 16 vCPUs (AMD EPYC, Intel Xeon).", "optB88-vdW single point on a slab, with a search for lower electronic states, 2 runs (87 to 101 atoms): 104 to 106 s each on 16 vCPUs (AMD EPYC).", "RPBE single point on a slab, with a search for lower electronic states, 2 runs (87 to 101 atoms): 67 to 104 s each on 16 vCPUs (AMD EPYC, Intel Xeon).", "rev-vdW-DF2 force constants of an adsorbate by finite differences in the DFT code, 3 runs (101 atoms): 1,206 to 2,384 s each on 16 vCPUs (AMD EPYC, Intel Xeon)."]}